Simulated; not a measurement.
{"formula": "K4Ag2AsP", "space_group": "Amm2", "property": "spin–orbit splittings at the band edges", "method": {"name": "r²SCAN with spin–orbit coupling", "program": "dft", "known_error": "In our tests on 11 semiconductors with no atom heavier than tellurium, r²SCAN's split-off energies were typically 5% under the measured ones (in Carrier and Wei, arXiv:cond-mat/0403409), while its gaps are usually too narrow, and its spin splittings have had only one test against measurement (Sakano et al., arXiv:1205.3005)."}, "notes": ["The bands, and so the gap, were made self-consistent with spin–orbit coupling, with no atom moved.", "Coordinates of k are in the reciprocal axes of the conventional cell.", "The remaining notes are on the crystal's structure and ground state.", "The gap in r²SCAN+rVV10 is typically 20 to 30% too narrow, by our tests."], "values": {"r²SCAN_gap_without_the_coupling_eV": 1.48, "r²SCAN_gap_with_the_coupling_eV": 1.46, "valence_top_at": "zone-boundary point k = (0, 1, 0)", "conduction_bottom_at": "Γ", "valence_spin_splitting_meV": 0, "valence_spin_splitting_coefficient_α_eV_Å": "under 0.05", "conduction_spin_splitting_meV": 0, "conduction_spin_splitting_coefficient_α_eV_Å": "under 0.05"}, "structure": {"cell": {"a": 5.912, "b": 9.813, "c": 7.777}, "sites": [["K", "4d", 0, 0.1697, 0], ["K", "4e", 0.5, 0.172, 0.2816], ["Ag", "4c", 0.2522, 0, 0.6486], ["As", "2a", 0, 0, 0.3848], ["P", "2b", 0.5, 0, 0.8996]], "relaxed_in": "r²SCAN+rVV10", "starting_structure": "a calculated one from the Open Quantum Materials Database"}, "ground_state": {"method": "r²SCAN+rVV10", "program": "dft", "energy_above_hull_meV_per_atom": 1, "magnetic_order": "none"}, "notes_on_the_results": {"notes": ["Without the coupling, neither edge is a threefold level that lies clear of the other bands, so no split-off energy is given.", "Spins at the valence edge: the band's two branches lie within 1 meV of each other. Near the zone-boundary point k = (0, 1, 0) they have no splitting that is linear in k, or one with a coefficient under 0.05 eV Å. The fit gives about 0.014, which is too small to be resolved here.", "Spins at the conduction edge: the band's two branches lie within 1 meV of each other. Near Γ they have no splitting that is linear in k, or one with a coefficient under 0.05 eV Å. The fit gives about 0.025, which is too small to be resolved here."]}, "run_times": {"this_property": ["r²SCAN single point, 2 runs (8 atoms): 7 s (36 k-points) and 14 s (180 k-points) on 4 vCPUs.", "r²SCAN single point with band energies, 2 runs (8 atoms, 36 k-points): 9 s (bands at 8 k-points) and 38 s (bands at 70 k-points) on 4 vCPUs (Intel Xeon).", "r²SCAN+SOC single point with band energies (8 atoms, 36 k-points, with a search for the band edges over many further k-points): 22 s on 16 vCPUs (AMD EPYC).", "Together these used 10 vCPU-minutes."]}}